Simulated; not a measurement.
{"formula": "Li4Ta3NbO12", "space_group": "R3", "property": "point defect", "of": {"defect": "N on O's site", "site": ["O", "9b", 0.0469, 0.3436, 0.6066]}, "method": {"name": "r²SCAN supercell at one k-point, searched from several starting structures in PBEsol, corrected for its size, and set against HSE06's band edges", "program": "VASP 6.6.1, with our DFT code for the band edges and the permittivity, and pydefect 0.10.1 for the correction", "known_error": "Twenty-four acceptors' levels were 0.26 eV from measured ones on average, and mostly too deep; formation energies were 0.5 eV off for Schottky and Frenkel pairs, nearly all in halides, and a like calculation of neutral oxygen vacancies was 0.8 eV off."}, "notes": ["The remaining notes are on the crystal's structure and ground state.", "In a wide-gap oxide of Ti, V, Nb, Ta, Mo or W, the gap in r²SCAN is typically 0 to 15% below the measured edge of absorption, by our tests."], "caution": "Some of these results are doubtful; see the notes after them.", "values": {"host_band_gap_eV": 5.18, "stable_charges": null, "transition_levels": [{"charges": "+3/+2", "above_valence_band_eV": 1.62, "below_conduction_band_eV": 3.56}, {"charges": "+2/+1", "above_valence_band_eV": null, "below_conduction_band_eV": null}, {"charges": "+1/-1", "above_valence_band_eV": null, "below_conduction_band_eV": null}], "formation_energy_with_fermi_level_at_valence_band_top_eV": {"+3": -3.16, "+2": -1.54, "+1": null, "0": 2.77, "-1": 4.72}, "formation_energy_with_fermi_level_in_mid_gap_eV": 2.13, "growth_for_these_energies": {"favours_the_defect": "most", "chemical_potentials_from_elements_at_0_K_eV": {"N": -1.03, "O": -3.53}, "in_equilibrium_with": ["N₂ gas at 1000 K and 1 bar", "solid LiTaO₃ from the Materials Project", "solid NbN from the Materials Project", "solid Li₃NbO₄ from the Materials Project"]}, "unpaired_electrons": {"+3": 0, "+2": 1, "+1": 0, "-1": 0}, "capture_of_a_carrier": {"charge_before": 0, "captures": "electron", "zero_phonon_line_eV": 3.23, "relaxation_energy_eV": 1.3, "mean_phonon_energy_meV": 63, "huang_rhys_factor": 20.4, "classical_barrier_to_nonradiative_capture_eV": 0.72, "emission_peak_if_radiative_eV": 1.93, "emission_width_at_300_K_eV": 0.74}}, "structure": {"cell": {"a": 5.136, "c": 27.638}, "sites": [["Li", "3a", 0, 0, 0], ["Li", "3a", 0, 0, 0.2489], ["Li", "3a", 0, 0, 0.4987], ["Li", "3a", 0, 0, 0.7482], ["Ta", "3a", 0, 0, 0.1405], ["Ta", "3a", 0, 0, 0.3905], ["Ta", "3a", 0, 0, 0.8904], ["Nb", "3a", 0, 0, 0.6402], ["O", "9b", 0.0459, 0.7025, 0.3567], ["O", "9b", 0.0469, 0.3439, 0.1067], ["O", "9b", 0.0469, 0.3436, 0.6066], ["O", "9b", 0.0471, 0.703, 0.8567]], "relaxed_in": "r²SCAN", "starting_structure": "an ordered model of a disordered alloy, made by putting other elements into a structure from the Materials Project or the Crystallography Open Database and relaxing it with the learned potential PET-OMat"}, "ground_state": {"method": "r²SCAN", "program": "our DFT code", "energy_above_hull_meV_per_atom": 1, "magnetic_order": "none"}, "notes_on_the_results": {"notes": ["Charges from +3 to −1 were calculated, in a supercell of 80 atoms whose images lie 10.3 Å apart. There, at one mean-value k-point, away from Γ, VASP relaxed 18 defect structures with PBEsol, and then, with r²SCAN, the best at each charge that the defect held. A relaxation stops, often at its first step in the second functional, once it is predicted to gain under 4 meV more in the first or 8 meV in the second, and that gain is counted. One that runs out of steps may have up to 50 meV left. The size correction (after Kumagai and Oba) uses a static permittivity of 32 to 41 by axis. Of three sites it is on the one that is lowest at a charge of −1, by 0.10 and 0.21 eV in PBEsol. Its other charges were started only there, and on another site its levels may differ. Of the four sites that O has, only three were calculated.", "Aligned by the mean electrostatic potential, HSE06's valence-band top lies 0.73 eV below r²SCAN's, and its conduction-band bottom 0.34 eV above r²SCAN's, whose gap is 4.12 eV with the supercell's settings. These values leave out spin–orbit coupling, which narrows the ground state's gap by 0.08 eV. Unless it is said below, a deep level stays put while those edges move, so its depth changes by that edge's shift.", "At a charge of −1, it has 1 Nb at 1.85 Å, 1 Ta at 2.01 Å and 2 Li at 2.05 to 2.23 Å, where O had 1 Nb at 1.90 Å, 2 Li at 2.04 to 2.29 Å and 1 Ta at 2.08 Å. At a charge of +2, with one unpaired electron and 61% of the atoms' spin on one N, it has 1 O at 1.37 Å, 1 Ta at 2.09 Å and 1 Li at 2.28 Å, where O had 1 Nb at 1.90 Å, 2 Li at 2.04 to 2.29 Å and 1 Ta at 2.08 Å, and lies 0.9 Å off the site. At a charge of +3, it has 2 O at 1.45 Å and 1 Ta at 2.20 Å, where O had 1 Nb at 1.90 Å, 2 Li at 2.04 to 2.29 Å and 1 Ta at 2.08 Å, and lies 1.1 Å off the site.", "These energies put the crystal 1 meV per atom above its competing phases of other formulas, which is within the functional's error, so it is taken as level with them, which narrows the chemical potentials' range or fixes them.", "At a charge of 0 the defect can capture an electron from the conduction-band bottom, which frees 3.23 eV. The atoms then move, by 2.3 amu^½ Å in mass-weighted distance, and give 1.30 eV to phonons, so the emission peaks at 1.93 eV. Of that relaxation, 0.39 eV is the correction for the cell's size, mostly for the ions' polarisation beyond it. The motion and its forces are only those within the cell. By the forces that set off that motion, the phonons' mean energy is 63 meV, and so the Huang–Rhys factor is 20. That makes the band 0.67 eV wide at half its height in the cold, and 0.74 eV at 300 K. The two states' parabolas cross 0.72 eV up, which is the classical barrier to capture without light. Any error in HSE06's gap passes into these energies. This capture is at the level (0/−1), 1.96 eV above the valence-band top and 3.23 eV below the conduction-band bottom. That isn't among the levels above, since the state at a charge of 0 misses being stable by 0.13 eV where it comes nearest. In that state, with one unpaired electron and 71% of the atoms' spin on one N, it has 1 Nb at 2.01 Å, 2 Li at 2.07 to 2.35 Å and 1 Ta at 2.11 Å, where O had 1 Nb at 1.90 Å, 2 Li at 2.04 to 2.29 Å and 1 Ta at 2.08 Å. Stiff modes rule the phonons' mean energy, so the Huang–Rhys factor is a lower bound. The electron is taken from its band's edge, though by this method it first traps itself in this crystal, by 0.65 eV, which would lower the zero-phonon line by as much. In our tests in GaN, this method's emission peaks were 0.15 to 0.9 eV too low.", "The closed shell at a charge of +1 came out unstable beside a stable open one, from whose structure it wasn't started. So a lower form or spin of it may have been missed, and its energy and levels aren't settled.", "These numbers aren't settled, and are only for information. The charges that came out stable are +3, +2 and −1. With the Fermi level at the valence-band top, the formation energy came out at 1.03 eV at a charge of +1. Counted from the valence-band top, the runs put the level (+2/−1) at 2.09 eV.", "N₂ and O₂ are taken as no richer than at 1000 K and 1 bar, and all else is at 0 K. With the Fermi level less than 1.05 eV above the valence-band top, or less than 0.46 eV below the conduction-band bottom, its energy is below zero, so it would form until it had pushed the Fermi level back.", "Its structure at a charge of +1 isn't described here, and may differ by bonds that are broken or made. No charge more positive than +3 was calculated, though it may reach one, so a level may be missing, and the formation energy too high. Only the nearest neighbours are listed, so longer bonds may be left out. In such a compound of Nb and Ta, HSE06's gap may be too wide as well as too narrow, and the levels' depths err with it. The edges' error also passes into the formation energies of charged states, and of those with a shallow or localised carrier."]}, "run_times": {"this_property": ["Our DFT code, r²SCAN single point (20 atoms, 49 k-points): 9 s on 4 vCPUs (AMD EPYC).", "Our DFT code, HSE06 single point with band energies (20 atoms, 32 k-points, bands at 4 k-points): 54 s on 16 vCPUs (AMD EPYC).", "Our DFT code, r²SCAN single point with band energies (20 atoms, 108 k-points, bands at 4 k-points): 15 s on 4 vCPUs (AMD EPYC).", "Our DFT code, r²SCAN DFPT Γ-point phonons, permittivity and Born charges with their ground state (20 atoms, 49 k-points, 49-point k-mesh for the density and further k-points of its own for the field's response): 32 s on 16 vCPUs (AMD EPYC).", "pydefect, finite-size charge corrections, 21 runs: 2 to 3 s each on 4 vCPUs, summing to 46 s.", "Its runs, timed or not, include those on the perfect crystal, and any on an element, but not those behind its hull of competing phases."]}}